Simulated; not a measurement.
{"formula": "Sr2GaSbAs", "space_group": "P2_1/m", "property": "Bader charges", "method": {"name": "r²SCAN+rVV10, with Bader's analysis of the density", "program": "our DFT code", "known_error": "In our tests on over 100 crystals, our DFT code's and VASP's mean charges of an element differed by 0.01 e in the median, and by about 0.3 e at most, in perchlorates, where our DFT code's match a calculation with all the electrons."}, "notes": ["A Bader charge is not an oxidation state: in a salt it's usually smaller, and in an alloy it also counts how the atoms share the space.", "Our own script averages the atoms' charges, and gives any maximum of the density on a bond between two like atoms of a non-metal or metalloid to those atoms.", "Electrons between the atoms, as in an electride, count as an atom's unless the density has a maximum there.", "The values leave out spin–orbit coupling."], "values": {"mean_charges_e": {"Sr": 1.41, "Ga": -0.15, "Sb": -1.12, "As": -1.54}, "mean_basin_volumes_Å3": {"Sr": 21.4, "Ga": 25.0, "Sb": 48.7, "As": 38.0}}, "structure": {"cell": {"a": 7.442, "b": 4.428, "c": 9.806, "beta": 107.13}, "sites": [["Sr", "2e", 0.2118, 0.25, 0.4032], ["Sr", "2e", 0.2407, 0.25, 0.9842], ["Ga", "2e", 0.5047, 0.25, 0.7721], ["Sb", "2e", 0.7061, 0.25, 0.3098], ["As", "2e", 0.8353, 0.25, 0.814]], "relaxed_in": "r²SCAN+rVV10", "starting_structure": "a calculated one from the Alexandria database"}, "ground_state": {"method": "r²SCAN+rVV10", "program": "our DFT code", "energy_above_hull_meV_per_atom": 120, "magnetic_order": "none"}, "run_times": {"this_property": ["Our DFT code, r²SCAN+rVV10 single point with Bader charges (10 atoms, 280 k-points): 18 s on 16 vCPUs (AMD EPYC)."]}}